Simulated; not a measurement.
{"formula": "GeS", "space_group": "P2_1/m", "property": "point defect", "of": {"defect": "S vacancy"}, "method": {"name": "r²SCAN+rVV10 supercell at one k-point, searched from several starting structures in PBEsol, corrected for its size, and set against HSE06's band edges", "program": "VASP 6.6.1, with our DFT code for the band edges and the permittivity, and pydefect 0.10.1 for the correction", "known_error": "Seven anion vacancies' levels were 0.6 eV from measured ones on average; formation energies were 0.5 eV off for Schottky and Frenkel pairs, nearly all in halides, and a like calculation of neutral oxygen vacancies was 0.8 eV off."}, "notes": ["Charges from +2 to −2 were calculated, in a supercell of 48 atoms whose images lie 10.6 Å apart. There, at one mean-value k-point, away from Γ, VASP relaxed 14 defect structures with PBEsol, and then, with r²SCAN+rVV10, the best at each charge that the defect held. A relaxation stops, often at its first step in the second functional, once it is predicted to gain under 4 meV more in the first or 8 meV in the second, and that gain is counted. One that runs out of steps may have up to 50 meV left. The size correction (after Kumagai and Oba) uses a static permittivity of 10 to 40 by axis.", "Only the nearest neighbours are listed, so longer bonds may be left out."], "caution": "Some of these results are doubtful; see the notes after them.", "values": {"host_band_gap_eV": 0.47, "stable_charges": [0], "further_charges_may_be_stable": true, "transition_levels": [], "formation_energy_with_fermi_level_at_valence_band_top_eV": {"+2": 1.66, "+1": 1.57, "0": 1.32, "-1": 1.97, "-2": 2.41}, "formation_energy_with_fermi_level_in_mid_gap_eV": 1.32, "growth_for_these_energies": {"favours_the_defect": "most", "chemical_potentials_from_elements_at_0_K_eV": {"S": -0.6}, "in_equilibrium_with": ["the phases into which the crystal would decompose, in its place", "elemental Ge", "solid GeS₂ from the Materials Project"]}}, "structure": {"cell": {"a": 4.495, "b": 3.636, "c": 5.639, "beta": 110.66}, "sites": [["Ge", "2e", 0.2421, 0.25, 0.389], ["S", "2e", 0.1326, 0.25, 0.7771]], "relaxed_in": "r²SCAN+rVV10", "starting_structure": "a calculated one from the Alexandria database"}, "ground_state": {"method": "r²SCAN+rVV10", "program": "our DFT code", "energy_above_hull_meV_per_atom": 50, "magnetic_order": "none"}, "notes_on_the_results": {"notes": ["The perfect crystal gains by a distortion that a defect or a carrier set off in another calculation, so it is probably unstable at 0 K, and these numbers are for the undistorted form.", "Aligned by the mean electrostatic potential, HSE06's valence-band top lies 0.11 eV below r²SCAN+rVV10's, and its conduction-band bottom 0.18 eV above r²SCAN+rVV10's, whose gap is 0.18 eV with the supercell's settings. Unless it is said below, a deep level stays put while those edges move, so its depth changes by that edge's shift.", "The defect is neutral at every Fermi level, with no level in the gap. No positive state was found to be stable in the gap (though the crossing (+1/0) lies only 0.24 eV inside the valence band). No negative state was found to be stable in the gap (though the crossing (0/−2) lies only 0.08 eV inside the conduction band).", "At a charge of 0, its 3 nearest Ge (at first 2.42 Å away) move by up to 0.7 Å inwards.", "At a charge of −2 it or the atoms near it can rearrange, but the best such structure that was found misses being stable by 0.15 eV where it comes nearest: one Ge atom nearby moves 1.8 Å, into the empty site, and then has 1 S at 2.48 Å and 2 Ge at 2.50 to 2.58 Å.", "These energies put the crystal 50 meV per atom above its competing phases of other formulas, so it is taken as level with them, which narrows the chemical potentials' range or fixes them.", "With the Fermi level at the conduction-band bottom, Ge on S's site and a distant vacancy of Ge together cost 0.7 eV less, so there this vacancy may turn into such a pair.", "The remaining notes are on the crystal's structure and ground state.", "Another structure of this formula, a measured one (COD 2107064) in space group Pnma, whose strongest bonds, judged by their lengths, form layers, lies 30 meV per atom below the crystal.", "In r²SCAN+rVV10, a gap as narrow as this crystal's is often half the real one, or less."]}, "run_times": {"this_property": ["Our DFT code, r²SCAN single point, 2 runs (4 atoms): 4 s (96 k-points) and 8 s (420 k-points) on 4 vCPUs (AMD EPYC).", "Our DFT code, r²SCAN single point with band energies, 4 runs (4 atoms, 270 k-points): from 5 s (bands at 20 k-points) to 10 s (bands at 390 k-points) on 4 vCPUs (AMD EPYC), summing to 29 s.", "Our DFT code, HSE06 single point with band energies, 3 runs (4 atoms, 180 k-points): from 54 s (bands at 5 k-points) to 69 s (bands at 10 k-points) on 16 vCPUs (AMD EPYC), summing to 3.0 min.", "Our DFT code, r²SCAN single point with band energies (4 atoms, 200 k-points, bands at 4 k-points): 6 s on 4 vCPUs (AMD EPYC).", "Our DFT code, r²SCAN DFPT Γ-point phonons, permittivity and Born charges with their ground state (4 atoms, 420 k-points, further k-points of its own for the field's response): 32 s on 16 vCPUs (AMD EPYC).", "pydefect, finite-size charge corrections, 14 runs: 2 to 3 s each on 4 vCPUs, summing to 31 s.", "Its runs, timed or not, include those on the perfect crystal, and any on an element, but not those behind its hull of competing phases."]}}